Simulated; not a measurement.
{"material": "ScAu on 3C-SiC(110)", "family": "contacts to silicon carbide", "design": {"semiconductor": "3C-SiC", "face": "(110)", "contact": "ScAu"}, "name": "ScAu on 3C-SiC(110)", "semiconductor": "3C-SiC", "semiconductor_face": "(110)", "contact": "ScAu", "contact_structure": "relaxed from COD 1510291", "contact_space_group": "Pm-3m", "spin": "none, so any magnetic order is left out", "terminating_element": null, "segregated_element": null, "method": "Periodic cells of alternating semiconductor and contact, each with two interfaces and its own orientation of the contact, which takes the strain. The learned potential PET-MAD chose each cell's endings and arrangement. Our DFT code then relaxed all but the semiconductor's middle in r²SCAN (PAW, 480 eV). A barrier joins r²SCAN's Fermi level to the bulk's HSE06 band edges through the electrostatic potential in that middle, with spin–orbit coupling in the valence edge. It and the interface energy are means of the cell's two interfaces. The interface energy is against the bulk semiconductor and the strained contact, whose strain energy is the learned potential's, at the chemical potentials given, which are in the middle of any range that is left free, and against the pure element for any added atoms. That with no reservoir has each cell at the potentials that favour it least, of those that the two crystals allow. A relaxation has settled once its forces are under 0.12 eV/Å and the next step promises under 0.03 eV, or once they are under 0.35 eV/Å and two steps have gained under 0.03 eV.", "check_against_measurements": {"summary": "This method failed its comparison with measurements on such contacts. Against 8 published barriers of cleanly laid or reacted contacts on bare 6H-SiC, it was 0.39 eV off (root mean square), and 0.18 eV too high on average. Seven more, on oxygen-covered 3C-SiC, were 0.71 eV too low. Over all 15, the difference between two contacts was 0.51 eV off, which is worse than the 0.41 eV of predicting none, and had the right sign in only 12 of 23 pairs that differ by 0.2 eV or more. Most compounds, and interface energies, are unchecked. The calculated gaps are 0.11 to 0.14 eV under the measured ones in Hara's thesis (Kyoto University). So these values are this method's, and aren't known to be a real contact's.", "properties": {}}, "notes": ["with one cell, the barrier is that of the arrangement found, and another search could give a different one", "every interface is clean and at 0 K; the search lets the outer 3 to 4 Å of each crystal mix, which for a reactive metal can take up most or all of the contact, as that may be only 11 Å thick", "the search is short and can miss the lowest arrangement, and the barriers have no image lowering or band bending", "the k-mesh is shifted to leave out the zone's centre, so states at a band's very edge aren't sampled; a negative barrier means that the Fermi level lies in the band, and its size is rough", "VASP supplied the band edges' small steps from the k-mesh to the true extrema, and the spin–orbit shift"], "electron_barrier_eV": 0.74, "hole_barrier_eV": 1.48, "hse06_band_gap_eV": 2.22, "interface_energy_J_per_m2": 1.6, "interface_energy_with_no_reservoir_J_per_m2": 2.23, "values_are": "means over the cells", "cells_without_a_result": 0, "barrier_standard_error_eV": 0.27, "barrier_standard_error_is": "from the 0.27 eV by which such a contact's cells usually scatter", "chemical_potentials_against_the_elements_eV": {"Si": -0.36, "C": -0.36, "Sc": -0.88, "Au": -0.88}, "cells": [{"contact_face": "(100)", "contact_strains_percent": [1.7, -4.1], "area_angstrom2": 67.0, "formula": "C60Au24Sc30Si60", "electron_barrier_eV": 0.74, "hole_barrier_eV": 1.48, "interface_energy_J_per_m2": 1.6, "k_mesh": [4, 4, 1], "largest_force_eV_per_angstrom": 0.039, "relaxation_settled": true, "thickest_mixed_layer_angstrom": 0.0, "contact_atoms": 54, "contact_atoms_over_3.6_angstrom_from_the_semiconductors": 42, "structure_from_the_learned_potential": {"lattice_angstrom": [[-6.157, 4.354, 0.0], [-3.079, -8.707, 0.0], [1.494, 3.612, 34.865]], "species": ["Au", "Au", "Au", "Au", "Au", "Au", "Sc", "Sc", "Sc", "Sc", "Sc", "Sc", "C", "C", "C", "C", "Si", "Si", "Si", "Si", "Si", "C", "Si", "Si", "Si", "C", "Si", "C", "C", "C", "C", "Si", "Si", "C", "Si", "C", "Si", "C", "Si", "C", "Si", "C", "Si", "C", "Si", "C", "Si", "C", "Si", "C", "Si", "C", "Si", "C", "Si", "C", "Si", "C", "Si", "C", "Si", "C", "Si", "C", "Si", "C", "Si", "C", "Si", "C", "Si", "C", "Si", "C", "Si", "C", "Si", "C", "Si", "C", "Si", "C", "Si", "C", "Si", "C", "Si", "C", "Si", "C", "Si", "C", "Si", "C", "Si", "C", "Si", "C", "Si", "C", "Si", "C", "Si", "C", "Si", "C", "Si", "C", "Si", "C", "Si", "C", "Si", "C", "C", "C", "C", "Si", "C", "Si", "Si", "Si", "C", "Si", "Si", "Si", "Si", "Si", "C", "C", "C", "C", "Sc", "Sc", "Sc", "Sc", "Sc", "Sc", "Au", "Au", "Au", "Au", "Au", "Au", "Sc", "Sc", "Sc", "Sc", "Sc", "Sc", "Au", "Au", "Au", "Au", "Au", "Au", "Sc", "Sc", "Sc", "Sc", "Sc", "Sc", "Au", "Au", "Au", "Au", "Au", "Au", "Sc", "Sc", "Sc", "Sc", "Sc", "Sc"], "cartesian_positions_angstrom": [[-2.558, 0.193, -12.49], [-2.866, -6.934, -12.527], [-5.863, -1.215, -12.319], [-1.152, -2.475, -12.293], [-4.38, -4.148, -12.248], [-7.782, -5.238, -12.188], [-3.303, -1.776, -10.644], [-5.988, -6.485, -10.643], [-6.244, -3.308, -10.331], [-2.478, -5.072, -10.388], [-0.399, 0.079, -10.287], [-5.809, 0.629, -10.164], [-6.109, -5.352, -8.596], [-6.223, -1.061, -8.545], [-3.087, -1.086, -8.55], [-6.181, 3.231, -8.484], [-1.557, -2.19, -8.45], [-4.574, 2.288, -8.452], [-4.547, -6.454, -8.43], [-4.66, -2.135, -8.419], [-7.744, -2.151, -8.33], [-3.055, -5.398, -8.36], [-3.076, -0.007, -6.999], [-6.138, -4.364, -6.98], [-6.169, 0.004, -6.96], [-4.608, 1.085, -6.958], [-0.012, -0.04, -6.946], [-1.534, 1.076, -6.942], [-4.626, -3.254, -6.903], [-1.546, -3.262, -6.901], [-7.701, -3.317, -6.891], [-3.082, -4.328, -6.896], [-4.621, -2.162, -5.38], [-6.152, -5.447, -5.414], [-4.613, 2.171, -5.399], [-6.162, -1.081, -5.401], [-1.54, -2.165, -5.377], [-3.081, -5.443, -5.373], [-4.616, -6.536, -5.391], [-3.08, -1.075, -5.41], [-7.699, -2.177, -5.375], [-6.156, 3.259, -5.385], [-3.079, 0.0, -3.848], [-4.618, -3.265, -3.848], [-6.157, -4.354, -3.848], [-4.618, 1.088, -3.848], [0.0, 0.0, -3.848], [-1.539, -3.265, -3.848], [-3.079, -4.354, -3.848], [-1.539, 1.088, -3.848], [-6.157, 0.0, -3.848], [-7.696, -3.265, -3.848], [-4.618, -6.531, -2.309], [-3.079, -1.088, -2.309], [-4.618, -2.177, -2.309], [-6.157, -5.442, -2.309], [-7.696, -2.177, -2.309], [-6.157, 3.265, -2.309], [-1.539, -2.177, -2.309], [-3.079, -5.442, -2.309], [-4.618, 2.177, -2.309], [-6.157, -1.088, -2.309], [-3.079, -4.354, -0.77], [-1.539, 1.088, -0.77], [-3.079, 0.0, -0.77], [-4.618, -3.265, -0.77], [-6.157, 0.0, -0.77], [-7.696, -3.265, -0.77], [0.0, 0.0, -0.77], [-1.539, -3.265, -0.77], [-6.157, -4.354, -0.77], [-4.618, 1.088, -0.77], [-1.539, -2.177, 0.77], [-3.079, -5.442, 0.77], [-4.618, -6.531, 0.77], [-3.079, -1.088, 0.77], [-4.618, 2.177, 0.77], [-6.157, -1.088, 0.77], [-7.696, -2.177, 0.77], [-6.157, 3.265, 0.77], [-4.618, -2.177, 0.77], [-6.157, -5.442, 0.77], [0.0, 0.0, 2.309], [-1.539, -3.265, 2.309], [-3.079, -4.354, 2.309], [-1.539, 1.088, 2.309], [-6.157, -4.354, 2.309], [-4.618, 1.088, 2.309], [-6.157, 0.0, 2.309], [-7.696, -3.265, 2.309], [-3.079, 0.0, 2.309], [-4.618, -3.265, 2.309], [-7.696, -2.177, 3.848], [-6.157, 3.265, 3.848], [-1.539, -2.177, 3.848], [-3.079, -5.442, 3.848], [-4.618, -2.177, 3.848], [-6.157, -5.442, 3.848], [-4.618, 2.177, 3.848], [-6.157, -1.088, 3.848], [-4.618, -6.531, 3.848], [-3.079, -1.088, 3.848], [-6.159, 0.013, 5.381], [-7.69, -3.272, 5.412], [0.005, -0.007, 5.399], [-1.543, -3.259, 5.4], [-3.079, 0.011, 5.378], [-4.62, -3.267, 5.372], [-6.155, -4.36, 5.391], [-4.619, 1.1, 5.41], [-3.081, -4.354, 5.374], [-1.538, 1.082, 5.383], [-4.62, -2.154, 6.898], [-3.08, -5.494, 6.887], [-3.085, -1.086, 6.902], [-6.164, -1.081, 6.901], [-6.154, -5.456, 6.941], [-4.63, -6.567, 6.941], [-6.148, 3.261, 6.961], [-1.551, -2.174, 6.958], [-7.677, -2.189, 6.978], [-4.616, 2.168, 7.001], [-4.593, -3.227, 8.361], [-3.124, -4.333, 8.328], [-6.196, 0.034, 8.417], [-6.087, -4.283, 8.432], [-9.19, -4.241, 8.453], [-3.091, -0.019, 8.454], [-1.562, 1.054, 8.472], [-4.624, 1.085, 8.553], [-1.602, -3.247, 8.536], [-7.646, -3.178, 8.596], [-1.15, -1.592, 10.152], [-5.035, -6.474, 10.276], [-7.779, -1.149, 10.317], [-4.012, -2.908, 10.388], [-7.517, -4.324, 10.648], [-4.844, 0.368, 10.647], [-3.184, -7.437, 12.159], [-5.936, -2.009, 12.253], [-2.684, -0.34, 12.241], [-1.23, -3.406, 12.312], [-4.472, -4.774, 12.5], [-4.141, 2.343, 12.497], [-2.082, -5.574, 13.877], [-6.646, -4.033, 14.055], [-5.14, -7.049, 14.149], [-0.386, -1.115, 13.749], [-5.17, 0.188, 14.008], [-3.512, -2.521, 13.853], [-1.31, -3.29, 15.488], [-5.81, -1.917, 15.801], [-4.244, -4.744, 15.607], [-2.775, -7.726, 15.72], [-4.454, 2.427, 15.642], [-2.854, -0.501, 15.819], [-1.976, -5.475, 17.348], [-6.678, -4.142, 17.463], [-5.084, -6.918, 17.453], [-0.516, -1.233, 17.364], [-5.072, 0.317, 17.498], [-3.575, -2.711, 17.451], [-1.203, -3.276, 19.211], [-5.87, -1.953, 19.137], [-4.531, -4.794, 19.272], [-2.803, -7.755, 19.017], [-4.39, 2.522, 19.354], [-2.733, -0.463, 19.094], [-2.087, -5.574, 20.674], [-6.574, -4.016, 21.136], [-5.189, -7.056, 20.879], [-0.457, -1.065, 20.978], [-5.174, 0.233, 20.941], [-3.586, -2.571, 20.843]]}, "structure_relaxed_in_r2scan": {"lattice_angstrom": [[-6.157, 4.354, 0.0], [-3.079, -8.707, 0.0], [1.484, 3.573, 34.873]], "species": ["Au", "Au", "Au", "Au", "Au", "Au", "Sc", "Sc", "Sc", "Sc", "Sc", "Sc", "C", "C", "C", "C", "Si", "Si", "Si", "Si", "Si", "C", "Si", "Si", "Si", "C", "Si", "C", "C", "C", "C", "Si", "Si", "C", "Si", "C", "Si", "C", "Si", "C", "Si", "C", "Si", "C", "Si", "C", "Si", "C", "Si", "C", "Si", "C", "Si", "C", "Si", "C", "Si", "C", "Si", "C", "Si", "C", "Si", "C", "Si", "C", "Si", "C", "Si", "C", "Si", "C", "Si", "C", "Si", "C", "Si", "C", "Si", "C", "Si", "C", "Si", "C", "Si", "C", "Si", "C", "Si", "C", "Si", "C", "Si", "C", "Si", "C", "Si", "C", "Si", "C", "Si", "C", "Si", "C", "Si", "C", "Si", "C", "Si", "C", "Si", "C", "Si", "C", "C", "C", "C", "Si", "C", "Si", "Si", "Si", "C", "Si", "Si", "Si", "Si", "Si", "C", "C", "C", "C", "Sc", "Sc", "Sc", "Sc", "Sc", "Sc", "Au", "Au", "Au", "Au", "Au", "Au", "Sc", "Sc", "Sc", "Sc", "Sc", "Sc", "Au", "Au", "Au", "Au", "Au", "Au", "Sc", "Sc", "Sc", "Sc", "Sc", "Sc", "Au", "Au", "Au", "Au", "Au", "Au", "Sc", "Sc", "Sc", "Sc", "Sc", "Sc"], "cartesian_positions_angstrom": [[-2.511, 0.214, -12.468], [-2.832, -6.921, -12.569], [-5.842, -1.178, -12.28], [-1.076, -2.375, -12.319], [-4.48, -4.115, -12.275], [-7.616, -5.156, -12.319], [-3.29, -1.757, -10.628], [-6.035, -6.522, -10.611], [-6.24, -3.297, -10.262], [-2.612, -5.093, -10.401], [-0.326, 0.101, -10.325], [-5.943, 0.668, -10.09], [-6.112, -5.355, -8.605], [-6.206, -1.094, -8.529], [-3.082, -1.079, -8.54], [-6.182, 3.231, -8.501], [-1.57, -2.186, -8.439], [-4.578, 2.284, -8.456], [-4.535, -6.46, -8.453], [-4.636, -2.135, -8.397], [-7.76, -2.147, -8.342], [-3.057, -5.38, -8.358], [-3.074, -0.002, -6.994], [-6.141, -4.368, -6.975], [-6.17, -0.006, -6.954], [-4.612, 1.086, -6.96], [-0.015, -0.034, -6.951], [-1.534, 1.082, -6.945], [-4.626, -3.257, -6.894], [-1.539, -3.265, -6.896], [-7.703, -3.314, -6.896], [-3.078, -4.321, -6.888], [-4.62, -2.164, -5.375], [-6.154, -5.45, -5.412], [-4.617, 2.17, -5.398], [-6.16, -1.086, -5.398], [-1.538, -2.166, -5.377], [-3.081, -5.443, -5.371], [-4.616, -6.537, -5.392], [-3.079, -1.076, -5.408], [-7.7, -2.181, -5.377], [-6.156, 3.262, -5.388], [-3.079, 0.0, -3.848], [-4.618, -3.265, -3.848], [-6.157, -4.354, -3.848], [-4.618, 1.088, -3.848], [0.0, 0.0, -3.848], [-1.539, -3.265, -3.848], [-3.079, -4.354, -3.848], [-1.539, 1.088, -3.848], [-6.157, 0.0, -3.848], [-7.696, -3.265, -3.848], [-4.618, -6.531, -2.309], [-3.079, -1.088, -2.309], [-4.618, -2.177, -2.309], [-6.157, -5.442, -2.309], [-7.696, -2.177, -2.309], [-6.157, 3.265, -2.309], [-1.539, -2.177, -2.309], [-3.079, -5.442, -2.309], [-4.618, 2.177, -2.309], [-6.157, -1.088, -2.309], [-3.079, -4.354, -0.77], [-1.539, 1.088, -0.77], [-3.079, 0.0, -0.77], [-4.618, -3.265, -0.77], [-6.157, 0.0, -0.77], [-7.696, -3.265, -0.77], [0.0, 0.0, -0.77], [-1.539, -3.265, -0.77], [-6.157, -4.354, -0.77], [-4.618, 1.088, -0.77], [-1.539, -2.177, 0.77], [-3.079, -5.442, 0.77], [-4.618, -6.531, 0.77], [-3.079, -1.088, 0.77], [-4.618, 2.177, 0.77], [-6.157, -1.088, 0.77], [-7.696, -2.177, 0.77], [-6.157, 3.265, 0.77], [-4.618, -2.177, 0.77], [-6.157, -5.442, 0.77], [0.0, 0.0, 2.309], [-1.539, -3.265, 2.309], [-3.079, -4.354, 2.309], [-1.539, 1.088, 2.309], [-6.157, -4.354, 2.309], [-4.618, 1.088, 2.309], [-6.157, 0.0, 2.309], [-7.696, -3.265, 2.309], [-3.079, 0.0, 2.309], [-4.618, -3.265, 2.309], [-7.696, -2.177, 3.848], [-6.157, 3.265, 3.848], [-1.539, -2.177, 3.848], [-3.079, -5.442, 3.848], [-4.618, -2.177, 3.848], [-6.157, -5.442, 3.848], [-4.618, 2.177, 3.848], [-6.157, -1.088, 3.848], [-4.618, -6.531, 3.848], [-3.079, -1.088, 3.848], [-6.158, 0.011, 5.375], [-7.692, -3.275, 5.412], [0.002, -0.008, 5.398], [-1.541, -3.264, 5.396], [-3.077, 0.011, 5.377], [-4.618, -3.267, 5.372], [-6.154, -4.361, 5.392], [-4.618, 1.101, 5.409], [-3.081, -4.359, 5.377], [-1.537, 1.084, 5.387], [-4.615, -2.146, 6.89], [-3.082, -5.493, 6.894], [-3.076, -1.089, 6.896], [-6.163, -1.083, 6.892], [-6.151, -5.45, 6.944], [-4.63, -6.564, 6.946], [-6.15, 3.261, 6.962], [-1.55, -2.185, 6.95], [-7.677, -2.193, 6.975], [-4.612, 2.172, 6.996], [-4.592, -3.206, 8.359], [-3.138, -4.33, 8.343], [-6.176, 0.035, 8.397], [-6.07, -4.287, 8.453], [-9.192, -4.247, 8.46], [-3.102, -0.01, 8.437], [-1.56, 1.055, 8.49], [-4.619, 1.092, 8.546], [-1.586, -3.276, 8.52], [-7.646, -3.182, 8.607], [-1.304, -1.544, 10.076], [-4.976, -6.456, 10.314], [-7.77, -1.14, 10.267], [-4.148, -2.954, 10.408], [-7.559, -4.359, 10.618], [-4.836, 0.369, 10.625], [-3.058, -7.385, 12.276], [-6.036, -2.041, 12.299], [-2.634, -0.286, 12.3], [-1.2, -3.339, 12.275], [-4.466, -4.796, 12.56], [-4.121, 2.336, 12.482], [-2.055, -5.484, 13.949], [-6.664, -4.056, 14.06], [-5.137, -7.02, 14.179], [-0.365, -1.113, 13.771], [-5.183, 0.209, 13.986], [-3.523, -2.498, 13.821], [-1.315, -3.23, 15.484], [-5.796, -1.915, 15.735], [-4.224, -4.707, 15.643], [-2.753, -7.674, 15.702], [-4.47, 2.394, 15.637], [-2.922, -0.484, 15.829], [-1.974, -5.458, 17.373], [-6.686, -4.094, 17.457], [-5.113, -6.901, 17.451], [-0.512, -1.195, 17.357], [-5.101, 0.306, 17.489], [-3.587, -2.686, 17.483], [-1.184, -3.215, 19.209], [-5.878, -1.97, 19.227], [-4.565, -4.806, 19.291], [-2.878, -7.716, 19.024], [-4.374, 2.587, 19.361], [-2.699, -0.457, 19.11], [-2.081, -5.538, 20.653], [-6.55, -4.037, 21.172], [-5.189, -7.047, 20.903], [-0.457, -1.036, 21.039], [-5.148, 0.312, 20.844], [-3.592, -2.58, 20.863]]}}], "notes_on_the_results": {"notes": ["the search could add or remove atoms at the chemical potentials given, as if from a reservoir, and the interface energy includes what that gained; had the two crystals been their only source, with pure elements left over, the same cells would give 2.23 J/m², or less if those elements reacted in turn"]}, "run_times": ["structure search with the learned potential PET-MAD, 2 runs (132 to 174 atoms): 398 to 674 s each on 16 vCPUs (Intel Xeon).", "r²SCAN relaxation in our DFT code (174 atoms): 238 s on 16 vCPUs (Intel Xeon).", "r²SCAN single point in our DFT code (174 atoms): 714 s on 16 vCPUs (Intel Xeon)."]}